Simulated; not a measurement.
{"formula": "Ta5AlP2", "space_group": "I4/mcm", "property": "optical response and colour of a metal", "method": {"name": "r²SCAN", "program": "dft", "known_error": "In our tests on 21 metals, its reflectance near 633 nm missed the measured one by 4 percentage points in the median, but by 19 to 28 in copper, TiN and AuAl₂, and in an earlier test by 38 in VN."}, "notes": ["The spectrum is that of independent particles, without local fields or spin–orbit coupling. The free electrons' damping isn't calculated, but taken as 0.1 eV. The transitions between bands are smeared by 0.1 eV, and their lifetimes, which would smooth peaks and dips, are left out.", "A reflectance is a flat surface's at normal incidence, and the colour is that of its mirror reflection in daylight. They and ε are means over polarisations. The film is free-standing and has that mean ε, and the sunlight is AM1.5G. The sphere is far smaller than the wavelength, and a value for a range is a mean over photon energy.", "The lowest plasmon is taken as the first energy at which ε₁ rises through zero with an ε₂ under 2, or under 5 if that zero is sharp. The strongest peak of energy loss can lie far higher. Over 8 eV ε₁ often grazes zero, so the plasmon can be many eV wide, and another zero could have counted. Its energy hasn't been tested against measurement."], "values": {"unscreened_plasma_energy_of_free_electrons_eV": 4.27, "least_unscreened_plasma_energy_over_polarisations_eV": 4.21, "polarisation_of_plasmon_and_onset": "none, as they are those of the mean ε", "lowest_plasmon_eV": 21.2, "interband_onset_eV": null, "reflectance_percent": {"450 nm": 49, "550 nm": 55, "633 nm": 55, "650 nm": 54}, "permittivity_at_633_nm": {"ε1": 2.5, "ε2": 23}, "interband_ε2": {"0.5 eV": 76, "0.75 eV": 48, "1 eV": 32, "1.25 eV": 25, "1.5 eV": 24, "2 eV": 23, "3 eV": 15, "5 eV": 12}, "colour_CIELAB": {"L*": 79, "a*": -2, "b*": 5, "C*": 5}, "sunlight_absorbed_by_an_opaque_piece_percent": 42, "daylight_through_a_10_nm_film_percent": 20, "width_of_hyperbolic_range_eV": 0.0, "absorption_of_a_small_sphere_in_water_um2_per_um3": {"400 to 700 nm": 13, "700 to 1350 nm": 5.3}, "mean_interband_ε2_from_800_to_2500_nm": 38}, "structure": {"cell": {"a": 6.595, "c": 11.617}, "sites": [["Ta", "4c", 0, 0, 0], ["Ta", "16l", 0.1573, 0.6573, 0.145], ["Al", "4a", 0, 0, 0.25], ["P", "8h", 0.3611, 0.8611, 0]], "relaxed_in": "r²SCAN", "starting_structure": "a guess, made by putting other elements into another crystal's structure, and relaxing or resizing it with learned potentials"}, "ground_state": {"method": "r²SCAN", "program": "dft", "energy_above_hull_meV_per_atom": 19, "magnetic_order": "none"}, "notes_on_the_results": {"notes": ["The free electrons' plasma energy is 4.27 eV (4.2 across c and 4.4 along c). The mean ε₁ first rises through zero at 1.38 eV, but with an ε₂ of 25 that is too damped to count as a plasmon. The lowest zero that is sharp, or has little loss, is the plasmon at 21.20 eV.", "The mean ε₂ of the transitions between bands is already over 1 at 0.3 eV, the lowest energy that is looked at, so no onset is given. A clear window, in which it stays under 1 just above the plasmon, is looked for only where the plasmon lies under 5 eV.", "The absorption of a small sphere of it in water has no strong, clear peak between 0.5 and 5 eV, but rises to 42 μm² per μm³ by 5 eV. The sphere's plasmon needs ε₁ near −3.5 and a small ε₂.", "From 2.11 eV to 3.24 eV, ε₁ is negative for one polarisation and positive for another, and that is the widest of several such stretches. But to count as hyperbolic it has to be larger in size than ε₂ in both, and no such range is 0.05 eV wide. Within that stretch it comes nearest at 2.66 eV, where ε is 1.9 + 16i across c and −1.8 + 16i along c."]}, "run_times": {"this_property": ["r²SCAN single point with independent-particle optics (16 atoms, 245 k-points, 207 bands, k·p interpolation between the k-points): 2.0 min on 4 vCPUs (AMD EPYC)."]}}